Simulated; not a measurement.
{"formula": "Ni7Ir3", "space_group": "C2/m", "property": "relaxed structure and formation energy", "method": {"name": "r²SCAN", "program": "dft", "known_error": "On magnetic metals in our tests, it missed measured formation enthalpies by 0.08 eV per atom and volumes by 2% on average. Its competing phases and elements may have used one too. Put on one zero, their energies agreed within 0.13 meV per atom in nine of ten, but about one magnetic run in fifty ended in another state."}, "notes": ["A learned potential took the relaxation's first steps, and DFT finished it. No distortion of lower symmetry was looked for, except any that an order of spins or orbitals brings, so the crystal may be unstable against one.", "The values with spin–orbit coupling rest on a further run, with no atom moved and the spins started along c. All the others leave it out.", "The hull is built from a list of measured and predicted phases of these elements, in the same method. Most of those were relaxed by a learned potential and then loosely by DFT, which in a few left the potential's cell as it was.", "In our tests the cohesive energies of 22 transition metals missed by 0.4 eV per atom on average, and a compound carries its elements' errors in proportion.", "The states at the Fermi level are averaged over about 0.1 eV.", "A label such as Ni1 counts that element's sites, in the structure's order.", "The formation energy is relative to ferromagnetic fcc Ni and fcc Ir.", "Our list of phases has no other structure of this formula, so none was compared.", "The magnetic orders were compared without spin–orbit coupling, which is strong on Ir, and can change which is lowest.", "r²SCAN can give a metal moments that are too large, or that the real one lacks, and can choose the wrong order."], "structure": {"cell": {"a": 13.015, "b": 3.624, "c": 5.121, "beta": 101}, "sites": [["Ni", "2a", 0, 0, 0], ["Ni", "4i", 0.1992, 0, 0.5971], ["Ni", "4i", 0.4015, 0, 0.1999], ["Ni", "4i", 0.4028, 0, 0.7014], ["Ir", "2c", 0, 0, 0.5], ["Ir", "4i", 0.1994, 0, 0.1064]], "relaxed_in": "r²SCAN", "before_relaxation": {"source": "a calculated one from the Alexandria database", "space_group": "C2/m", "cell": {"a": 13.136, "b": 3.645, "c": 5.155, "beta": 101.87}, "sites": [["Ni", "2a", 0, 0, 0], ["Ni", "4i", 0.1993, 0, 0.5957], ["Ni", "4i", 0.4013, 0, 0.1994], ["Ni", "4i", 0.4016, 0, 0.6992], ["Ir", "2c", 0, 0, 0.5], ["Ir", "4i", 0.1991, 0, 0.1033]]}}, "values": {"formation_energy_eV_per_atom": 0.037, "energy_above_hull_meV_per_atom": 50, "cohesive_energy_eV_per_atom": 5.36, "band_gap_eV": 0.0, "states_at_fermi_level_per_eV_per_atom": 1.22, "unenhanced_sommerfeld_coefficient_mJ_per_K2_per_mol_of_atoms": 2.88, "density_g_per_cm3": 13.83, "volume_Å3_per_atom": 11.85, "magnetic_order": "ferromagnetic", "kind_of_order_is_decided_in_this_method": true, "net_moment_μB_per_formula_unit": 8.06, "formation_energy_with_spin_orbit_eV_per_atom": 0.028, "band_gap_with_spin_orbit_eV": 0.0, "states_at_fermi_level_with_spin_orbit_per_eV_per_atom": 1.25, "dimensions_of_bonding": 3, "is_polar": false, "nearest_neighbours_Å": {"Ni–Ni": 2.5, "Ni–Ir": 2.51}, "neighbours": {"Ni1": "8 Ni (4 at 2.54 and 4 at 2.55 Å) and 4 Ir (2 at 2.55 and 2 at 2.56 Å) [cuboctahedron]", "Ni2": "5 Ir at 2.51 to 2.61 Å and 7 Ni (2 at 2.55, 4 at 2.57 and 1 at 2.60 Å) [cuboctahedron]", "Ni3": "7 Ni at 2.50 to 2.57 Å and 5 Ir (2 at 2.56 and 3 at 2.58 Å) [cuboctahedron]", "Ni4": "8 Ni at 2.50 to 2.60 Å and 4 Ir (2 at 2.54 and 2 at 2.55 Å) [cuboctahedron]", "Ir1": "12 Ni (6 at 2.54 and 6 at 2.56 Å) [cuboctahedron]", "Ir2": "10 Ni at 2.51 to 2.61 Å and 2 Ir at 2.60 Å [cuboctahedron]"}, "lowest_mixture_of_other_formulas": [{"formula": "NiIr", "space_group": "I4_1/amd", "share_of_atoms": 0.6, "formation_energy_eV_per_atom": -0.021, "structure_is_from": "Alexandria"}, {"formula": "Ni", "share_of_atoms": 0.4}], "energy_above_that_mixture_meV_per_atom": 50}, "notes_on_the_results": {"notes": ["The relaxed crystal is itself among the listed phases, one from Alexandria."]}, "run_times": {"relaxation_and_ground_state": ["The learned potential PET-OMat, first guess at the structure, which DFT may not use (10 atoms): 8 s on 4 vCPUs (AMD EPYC).", "r²SCAN single point, 16 runs: from 20 s (10 atoms, 405 k-points, light settings) to 5.8 min (20 atoms, 240 k-points, spin-polarised, light settings) on 4 vCPUs, summing to 30 min.", "r²SCAN single point, 3 runs (20 atoms, spin-polarised): from 24 s (196 k-points, light settings) to 32 s (240 k-points, light settings) on 16 vCPUs (AMD EPYC), summing to 86 s.", "r²SCAN single point (20 atoms, 240 k-points, spin-polarised, light settings): 4 s on one H100 GPU.", "r²SCAN relaxation (10 atoms, 360 k-points, spin-polarised, 5 steps): 58 s on 4 vCPUs (Intel Xeon 6975P-C).", "r²SCAN relaxation (20 atoms, 168 k-points, spin-polarised, 6 steps): 5 s on one H100 GPU.", "r²SCAN relaxation (20 atoms, 180 k-points, spin-polarised, 5 steps): 3.8 min on 16 vCPUs (Intel Xeon).", "r²SCAN single point, 19 runs (spin-polarised, light settings): from 74 s (10 atoms, 405 k-points) to 35 min (20 atoms, 196 k-points) on 4 vCPUs, summing to 2.1 h.", "r²SCAN single point, 6 runs (spin-polarised, light settings): from 62 s to 3.9 min (both of those: 10 atoms, 405 k-points) on 16 vCPUs (AMD EPYC), summing to 13 min.", "r²SCAN single point, 5 runs (spin-polarised, light settings): from 24 s (20 atoms, 196 k-points) to 78 s (10 atoms, 405 k-points) on one H100 GPU, summing to 4.8 min.", "r²SCAN single point, 4 runs (20 atoms, spin-polarised, light settings): from 93 s to 7.7 min (both of those: 240 k-points) on 32 vCPUs (AMD EPYC), summing to 20 min.", "r²SCAN single point, with its SCF unconverged, 3 runs (10 atoms, 405 k-points, spin-polarised, light settings): 8.9 to 16 min each on 4 vCPUs (Intel Xeon), summing to 35 min.", "r²SCAN single point with band energies, 2 runs (10 atoms, 768 k-points, bands at 257 k-points, spin-polarised): 29 s each on 16 vCPUs (AMD EPYC).", "r²SCAN single point with density of states (10 atoms, 196 k-points, 1,568-point k-mesh for the density of states, spin-polarised): 48 s on 4 vCPUs (AMD EPYC 9R45).", "r²SCAN+SOC single point with density of states (10 atoms, 196 k-points, 1,568-point k-mesh for the density of states): 33 s on one H100 GPU.", "Together these used 29 vCPU-hours and 5.5 min of an H100."]}}